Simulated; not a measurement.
{"formula": "AgTcO4", "space_group": "I4_1/a", "property": "surface energy and band edges", "of": {"face": "(1 1 2)", "termination": "O, with O at 0.85 Å, O at 1.05 Å and O at 1.47 Å beneath it as cut"}, "method": {"name": "r²SCAN on a slab, with HSE06 for the band edges that are marked so", "program": "dft", "known_error": "In our tests on ten faces, ionisation energies were on average 0.4 eV off in HSE06 and 0.8 in r²SCAN, and up to 1.1 and 1.7 too low (MgO), and seven faces' affinities 0.3 and 0.4 eV off on average, and up to 0.9 and 1.2; the surface energy is untested."}, "notes": ["The cut isn't flat, but goes round some atoms.", "The cut breaks 15.5 Ag–O (2.50 to 2.58 Å) bonds per nm², for the two new faces together.", "The slab is bare and stoichiometric. A learned potential (PET-OMat) chose its cut and starting positions, from which r²SCAN relaxed it, with its middle held. A reconstruction may have been missed.", "The remaining notes are on the crystal's structure and ground state.", "r²SCAN puts Cu's and Ag's filled d levels too high, so such a compound's gap is typically 0.8 to 1.5 eV too narrow, and can close."], "values": {"surface_energy_J_per_m2": 0.25, "ionisation_energy_eV": 7.33, "electron_affinity_eV": 5.6, "ionisation_energy_hse06_eV": 8.15, "electron_affinity_hse06_eV": 5.41, "gap_at_face_eV": 1.73, "tensile_surface_stress_averaged_over_directions_N_per_m": 0.7, "outer_atoms_move_out_from_slab_middle_A": {"O": 0.12}}, "structure": {"origin_choice": 2, "cell": {"a": 5.292, "c": 11.596}, "sites": [["Ag", "4a", 0, 0.25, 0.125], ["Tc", "4b", 0, 0.25, 0.625], ["O", "16f", 0.1358, 0.0168, 0.7085]], "relaxed_in": "r²SCAN", "starting_structure": "a measured one from the Crystallography Open Database", "slab": {"atoms": 72, "thickness_A": 18.9, "surface_cell": {"a": 6.9, "b": 7.48, "gamma": 90.0}}}, "ground_state": {"method": "r²SCAN", "program": "dft", "energy_above_hull_meV_per_atom": 0, "magnetic_order": "none"}, "run_times": {"this_property": ["The learned potential PET-OMat, first guess at the structure, which DFT may not use (12 atoms): 10 s on 4 vCPUs (AMD EPYC).", "The learned potential PET-OMat, screening and relaxations of candidate slabs, 3 runs (at most 128 atoms): from 2.8 min (1 face) to 13 min (13 faces) on 16 vCPUs (AMD EPYC), summing to 19 min.", "r²SCAN relaxation in a fixed cell, 6 runs (cell with vacuum): from 24 s (36 atoms, 12 k-points, 5 steps) to 85 s (108 atoms, 6 k-points, 6 steps) on 16 vCPUs, summing to 5.4 min.", "r²SCAN single point, 6 runs (cell with vacuum): from 14 s (48 atoms, 4 k-points) to 47 s (108 atoms, 6 k-points) on 16 vCPUs (AMD EPYC), summing to 2.8 min.", "r²SCAN single point, 6 runs: from 6 s (12 atoms, 60 k-points) to 25 s (36 atoms, 6 k-points, cell with vacuum) on 4 vCPUs, summing to 96 s.", "r²SCAN single point with band energies, 3 runs (cell with vacuum): from 51 s (72 atoms, 9 k-points, bands at 20 k-points) to 1.8 min (108 atoms, 6 k-points, bands at 17 k-points) on 16 vCPUs (AMD EPYC), summing to 3.5 min.", "r²SCAN single point with band energies, 2 runs (12 atoms, bands at 1 k-point): 6 s (75 k-points) and 6 s (4×4×4 k-mesh) on 4 vCPUs (AMD EPYC).", "HSE06 single point with band energies (12 atoms, 75 k-points, bands at 2 k-points): 25 s on 16 vCPUs (Intel Xeon).", "HSE06 single point, 3 runs (cell with vacuum): from 48 s (36 atoms, 6 k-points) to 2.6 min (72 atoms, 4 k-points) on 16 vCPUs (AMD EPYC), summing to 4.3 min.", "Together these used 9.6 vCPU-hours.", "These runs were for 3 cuts of its faces together."]}}